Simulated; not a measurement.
{"formula": "RaOsO3", "space_group": "P6_3/mmc", "property": "electric field gradients and quadrupole couplings", "method": {"name": "r²SCAN", "program": "dft", "known_error": "These runs use the DFT code's usual PAW data, as the ground state did."}, "notes": ["The gradients are for atoms at rest. Vzz is the tensor's principal value of largest size. A coupling is the size of eQVzz/h, for the isotope's tabulated quadrupole moment Q (Stone, IAEA, INDC(NDS)-0833, 2021). A site's number counts its element's sites in the structure's order.", "Spin–orbit coupling is left out, which can move the gradients at and beside Os. In our tests it moved some heavy elements' by next to nothing, and Bi's in Bi₂Se₃ by over half.", "The gradients are those of the magnetic state, whose order, uneven filling of the orbitals or slight distortion can give a site a gradient or an asymmetry that the structure's symmetry forbids. Where it makes a site's atoms differ, the largest is given. An NQR line leaves out the hyperfine field of that order, which would split it.", "The gradient at Os depends on how its open d shell is filled, which spin–orbit coupling, left out here, can change. In our tests on four salts of Fe with nearly degenerate d orbitals, the splittings were mostly 1.6 to 3 times too large.", "The remaining notes are on the crystal's structure and ground state.", "Nearly all the compounds of Ra from which the hull is built are copies of like elements' compounds, so a missing competing phase is likelier than usual.", "Without a U, r²SCAN can turn an insulating oxide or halide with moments into a metal.", "The magnetic orders were compared without spin–orbit coupling, which is strong on Os, and can change which is lowest.", "r²SCAN can give a metal moments that are too large, or that the real one lacks, and can choose the wrong order."], "caution": "The crystal's structure or ground state is in some doubt; see the notes after the results.", "values": {"sites": {"Ra1": {"Vzz_1e21_V_per_m2": 14.9, "asymmetry": 0.0}, "Ra2": {"Vzz_1e21_V_per_m2": 3.1, "asymmetry": 0.0}, "Os": {"Vzz_1e21_V_per_m2": 15.9, "asymmetry": 0.0, "Vzz_axis": "along c", "isotope": "189Os", "quadrupole_coupling_size_MHz": 331, "highest_NQR_line_MHz": 165}, "O1": {"Vzz_1e21_V_per_m2": 9.85, "asymmetry": 0.03, "isotope": "17O", "quadrupole_coupling_size_MHz": 6.1, "highest_NQR_line_MHz": 1.83}, "O2": {"Vzz_1e21_V_per_m2": -8.65, "asymmetry": 0.2, "isotope": "17O", "quadrupole_coupling_size_MHz": 5.36, "highest_NQR_line_MHz": 1.59}}}, "structure": {"cell": {"a": 5.857, "c": 9.612}, "sites": [["Ra", "2a", 0, 0, 0], ["Ra", "2c", "1/3", "2/3", 0.25], ["Os", "4f", "1/3", "2/3", 0.6179], ["O", "6g", 0.5, 0, 0], ["O", "6h", 0.8211, 0.6422, 0.25]], "relaxed_in": "r²SCAN", "starting_structure": "a guess, made by putting other elements into another crystal's structure, with its cell estimated from like compounds, by learned potentials and a fit to DFT's volumes"}, "ground_state": {"method": "r²SCAN", "program": "dft", "energy_above_hull_meV_per_atom": 41, "magnetic_order": "antiferromagnetic"}, "notes_on_the_results": {"notes": ["By Löwdin's projections in the DFT code, Os's d orbitals hold 6.12 electrons, and dxy + dx²−y² − (dxz + dyz)/2 − dz² is +0.25, with z along the axis of Vzz. These counts move charge from anions to cations, so they compare only between sites with like neighbours, and to about 0.03 electron. A positive imbalance makes Vzz more positive, but uneven p orbitals, which aren't counted, often outweigh it.", "At Ra1, Ra2, O1 and O2, a coarser mesh of k-points may change the gradient by up to a quarter, or by 0.04 × 10²¹ V/m² where it is small.", "We haven't compared a gradient at Ra1, Ra2 and Os with measurement, so the known error doesn't cover it.", "The remaining notes are on the crystal's structure and ground state.", "Another structure of this formula, one built by analogy with a form of BaRuO₃, in space group R-3m, lies 10 meV per atom below the crystal.", "By the formula's charges, its Os has four 5d electrons, and in an octahedron spin–orbit coupling usually leaves such an ion with no moment (J = 0). So the real crystal may well have no moments on Os, and no order of them. In our tests K₂OsBr₆ and Ba₂YIrO₆ kept their moments even with the coupling, though both are really non-magnetic (Warzanowski et al., doi:10.1103/PhysRevB.108.125120, 2023; and Hammerath et al., arXiv:1707.06027, 2017)."]}, "run_times": {"this_property": ["r²SCAN single point with electric field gradients (20 atoms, 847 k-points, spin-polarised): 60 s on 16 vCPUs (Intel Xeon).", "r²SCAN single point with electric field gradients on a coarser k-mesh as a check (20 atoms, 375 k-points, spin-polarised): 3.1 min on 4 vCPUs (Intel Xeon).", "r²SCAN single point (20 atoms, 375 k-points, spin-polarised): 68 s on 16 vCPUs (Intel Xeon).", "Together these used 47 vCPU-minutes."]}}